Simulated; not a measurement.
{"material": "amorphous SiO₂/largely crystalline HfO₂ with an oxide layer of 75% Ge and 25% Pa", "family": "dipole layers between amorphous silica and largely crystalline hafnia", "design": {"dopant": "Pa", "codopant": "Ge", "share": 75}, "added_cations_1e14_per_cm2": {"Ge": 5.44, "Pa": 1.81}, "method": "Learned potentials made this structure. NEP89 quenched the two films, and PET-MAD relaxed them, and then, with every mass set to 25 u, melted the middle of the stack at 5000 K, held it at 3200 K for 4.5 ps, cooled it to 1400 K in 9 ps and then to 100 K, and relaxed it. r²SCAN at 500 eV (PAW, Γ point, dipole correction) then relaxed it for up to 12 steps, towards 0.12 eV/Å. Atoms tagged 0 stayed where the potentials put them, and those tagged 2 moved as one body. The undoped stacks' and crystalline oxides' values were calculated beforehand in the DFT code, with the same PAW files. A threshold shift is the vacuum step of a blank, which is the same stack with a layer of HfO₂, less this stack's.", "check_against_measurements": "This method missed its check: for six elements, differences between mean shifts were 0.32 V off, where 0.25 was allowed and predicting no change gives 0.44. That supports a large change's direction, and not its size. The other quantities are unchecked. No measured shift was compared for Ge. No measured shift was compared for Pa.", "limits": "There is no silicon channel, gate metal or fixed charge, and the layer was put at the interface by hand. The potentials have no explicit long-range electrostatics. PET-MAD's energies favour large dipoles more than r²SCAN's do, so it probably exaggerates differences between layers. The slab's free faces can set its gap. The melt's height is fixed by an assumed volume for each oxide, which the added thickness mostly repeats.", "note": "This is one small glass. Its step scatters from glass to glass by 0.6 to 1.2 V, depending on the layer, so only the mean of many is a prediction. A state's shares are as the DFT code divides it among the atoms, and another division would give other shares.", "zero_of_the_shifts": "The blank only adds HfO₂ to HfO₂, which should shift nothing, yet its vacuum step lies 0.26 ± 0.05 V from that of the stack with no layer, for an unknown cause. So the zero of these shifts is unsure by about that much, and those from the blank were mostly more negative than the measured ones. This layer's mean shift is negative from the blank and positive from the stack with no layer, so the calculation doesn't show which way it moves a threshold.", "threshold_shift_of_all_cells_V": {"mean": -0.126, "standard_error": 0.066, "cells": 125, "mean_from_the_stack_with_no_layer": 0.135}, "r2SCAN": {"vacuum_step_hafnia_less_silica_eV": -0.998, "slab_gap_eV": 3.487, "highest_filled_state_shares": {"O": 0.94, "Si": 0.01, "Hf": 0.04, "Ge": 0.0, "Pa": 0.0}, "lowest_empty_state_shares": {"O": 0.11, "Si": 0.0, "Hf": 0.01, "Ge": 0.0, "Pa": 0.88}, "threshold_shift_V": 0.032, "largest_force_left_eV_per_angstrom": 0.788, "dopants": {"Ge": {"effective_coordination_number": 3.98, "oxygen_bond_angstrom": 1.752, "share_of_its_oxygens_on_Si": 0.47, "share_of_its_oxygens_on_Hf": 0.26}, "Pa": {"effective_coordination_number": 4.62, "oxygen_bond_angstrom": 2.121, "share_of_its_oxygens_on_Si": 0.2, "share_of_its_oxygens_on_Hf": 0.6}}, "Si_O_Si_bridges": 42, "oxygens_on_one_Si": 12, "O_O_bonds": 0}, "HSE06_on_that_structure": {"vacuum_step_hafnia_less_silica_eV": -1.062, "slab_gap_eV": 5.087}, "structure_from_the_learned_potentials": {"cell_angstrom": [10.5, 10.5, 29.0], "elements": "O Si Si Si O O O Si O O O O O O O Si O O Si Si O O Si O O Si O O Si O Si O Si O Si O O O Si O O O O O Si Si O O O Si O O O O Si O O Si O O O O O Si O Si O Si Si Si O O O O Hf O O O Hf Hf O Hf O Hf Hf O O Hf O O O O Hf O O O O Hf Hf O O O Hf O O Hf O O O O Hf O Hf Hf O O Hf Hf Hf O O O O O O O O O Hf O O Hf Hf Hf Hf O O O O Hf O O O O O O O O O O Ge O O O Pa O O O O Ge O Ge O O Ge O Ge Ge Pa", "tags": "0001010110010101001110110111000101111000000100001001010101111010110001011212121111122222121211121222222211212221121212112122121111212212112221111111111111111111111111111", "positions_angstrom": [[7.743, 0.365, 5.5], [9.655, 6.299, 8.118], [7.18, 1.645, 6.375], [8.457, 6.162, 10.732], [1.966, 5.513, 5.702], [2.993, 3.942, 9.667], [10.245, 7.582, 7.333], [2.311, 9.292, 10.294], [1.151, 2.706, 10.881], [6.762, 8.245, 5.305], [7.498, 1.3, 7.953], [0.874, 8.832, 10.943], [8.402, 5.485, 7.468], [5.924, 8.989, 12.149], [0.429, 5.288, 8.04], [10.206, 9.797, 11.574], [3.124, 0.401, 6.726], [3.268, 7.054, 7.464], [9.678, 8.123, 16.404], [1.875, 3.491, 12.127], [7.925, 4.729, 10.196], [9.973, 4.476, 5.748], [3.974, 4.803, 10.646], [4.347, 7.297, 13.463], [5.882, 6.712, 7.293], [9.718, 4.535, 12.837], [7.241, 7.192, 10.959], [7.149, 9.823, 9.996], [1.796, 0.036, 7.596], [5.55, 1.588, 6.175], [4.544, 6.226, 8.051], [2.889, 4.773, 11.884], [3.195, 3.532, 8.143], [9.372, 6.823, 9.589], [8.451, 3.227, 10.527], [8.002, 0.482, 13.855], [9.124, 3.292, 12.003], [1.057, 1.199, 8.49], [6.973, 10.341, 8.502], [4.412, 6.795, 5.166], [4.245, 4.676, 7.668], [9.366, 8.758, 5.314], [4.045, 2.17, 8.251], [5.282, 4.09, 11.301], [7.913, 9.271, 5.894], [8.308, 4.665, 6.071], [7.144, 5.593, 5.267], [2.264, 9.379, 8.642], [2.537, 0.338, 10.804], [2.872, 6.86, 5.886], [5.365, 10.351, 8.144], [4.49, 6.091, 9.725], [7.734, 9.245, 7.543], [3.517, 8.425, 11.002], [6.051, 6.814, 5.681], [10.066, 0.535, 10.55], [7.751, 3.126, 6.045], [7.259, 8.798, 11.244], [0.176, 10.381, 13.021], [5.578, 8.182, 15.828], [3.805, 4.645, 15.79], [1.903, 3.441, 7.131], [9.408, 5.909, 12.023], [0.908, 4.65, 6.608], [2.668, 2.282, 12.934], [4.379, 8.506, 12.417], [0.64, 10.018, 6.625], [0.274, 8.526, 6.134], [4.538, 0.976, 7.293], [0.307, 1.785, 9.826], [1.712, 7.989, 5.496], [8.767, 9.071, 11.814], [6.071, 6.158, 18.225], [2.167, 5.943, 22.013], [9.996, 2.249, 19.727], [10.14, 2.448, 21.806], [7.582, 1.422, 16.422], [2.168, 9.443, 22.016], [4.512, 2.54, 19.682], [4.63, 6.085, 19.689], [0.313, 1.902, 17.857], [10.231, 5.986, 19.695], [0.526, 7.387, 16.743], [3.633, 9.442, 23.413], [6.298, 0.699, 22.311], [7.413, 2.45, 22.014], [4.885, 5.948, 21.829], [6.298, 7.697, 22.312], [1.053, 9.454, 18.253], [4.928, 0.696, 23.786], [3.534, 7.8, 19.737], [7.744, 4.199, 23.83], [10.09, 9.349, 19.65], [6.463, 2.781, 13.677], [0.327, 4.081, 20.138], [7.41, 9.448, 22.016], [3.055, 2.501, 18.112], [3.633, 2.442, 23.413], [8.89, 2.447, 23.394], [10.182, 7.697, 23.761], [7.742, 0.7, 23.829], [10.139, 5.946, 21.806], [3.632, 5.942, 23.411], [4.885, 9.448, 21.83], [3.533, 0.685, 19.807], [2.621, 4.404, 17.56], [2.485, 7.692, 23.83], [8.595, 6.969, 15.88], [2.485, 4.192, 23.829], [4.929, 7.694, 23.786], [1.053, 0.692, 22.294], [5.808, 2.569, 18.132], [2.177, 0.648, 18.226], [1.053, 4.192, 22.291], [2.95, 7.844, 15.954], [2.485, 0.692, 23.834], [7.067, 4.27, 18.254], [8.89, 5.946, 23.394], [2.125, 7.656, 17.989], [9.092, 3.948, 16.791], [10.184, 4.194, 23.762], [6.078, 4.288, 20.105], [10.181, 0.697, 23.762], [4.929, 4.196, 23.787], [6.404, 9.509, 18.347], [4.886, 2.449, 21.83], [6.027, 0.824, 20.144], [3.603, 9.839, 13.186], [4.766, 9.497, 19.674], [6.058, 7.745, 20.227], [2.168, 2.441, 22.015], [7.439, 7.646, 18.705], [1.053, 7.693, 22.291], [8.889, 9.446, 23.394], [7.185, 0.965, 18.394], [7.412, 5.948, 22.014], [8.944, 4.645, 14.219], [8.529, 5.727, 18.634], [7.743, 7.697, 23.828], [6.298, 4.198, 22.312], [10.138, 9.447, 21.806], [2.418, 0.482, 16.165], [0.823, 0.698, 20.143], [8.815, 0.425, 19.472], [3.672, 6.218, 17.728], [1.324, 5.753, 18.449], [8.985, 8.704, 17.78], [3.539, 4.379, 19.616], [4.989, 1.229, 11.748], [8.219, 2.795, 19.041], [9.653, 0.256, 14.392], [9.784, 9.348, 15.378], [0.768, 4.196, 13.073], [8.824, 7.766, 20.116], [4.734, 6.366, 15.598], [3.651, 9.56, 17.893], [9.534, 2.744, 9.424], [5.308, 0.711, 15.134], [10.231, 1.774, 15.025], [5.986, 2.628, 11.976], [0.861, 7.672, 20.106], [10.45, 2.83, 16.383], [7.194, 2.245, 10.761], [1.268, 3.893, 16.201], [3.378, 0.859, 12.237], [6.763, 4.9, 16.138], [8.43, 5.23, 15.733], [6.861, 1.427, 14.817], [3.93, 9.716, 15.654]]}, "structure_after_r2SCAN": {"cell_angstrom": [10.5, 10.5, 29.0], "elements": "O Si Si Si O O O Si O O O O O O O Si O O Si Si O O Si O O Si O O Si O Si O Si O Si O O O Si O O O O O Si Si O O O Si O O O O Si O O Si O O O O O Si O Si O Si Si Si O O O O Hf O O O Hf Hf O Hf O Hf Hf O O Hf O O O O Hf O O O O Hf Hf O O O Hf O O Hf O O O O Hf O Hf Hf O O Hf Hf Hf O O O O O O O O O Hf O O Hf Hf Hf Hf O O O O Hf O O O O O O O O O O Ge O O O Pa O O O O Ge O Ge O O Ge O Ge Ge Pa", "tags": "0001010110010101001110110111000101111000000100001001010101111010110001011212121111122222121211121222222211212221121212112122121111212212112221111111111111111111111111111", "positions_angstrom": [[7.743, 0.365, 5.5], [9.655, 6.299, 8.118], [7.18, 1.645, 6.375], [8.4, 6.265, 10.691], [1.966, 5.513, 5.702], [3.005, 3.927, 9.668], [10.245, 7.582, 7.333], [2.247, 9.396, 10.29], [1.057, 2.807, 10.811], [6.762, 8.245, 5.305], [7.498, 1.3, 7.953], [0.815, 8.997, 10.986], [8.402, 5.485, 7.468], [5.869, 9.113, 12.154], [0.429, 5.288, 8.04], [10.128, 9.973, 11.572], [3.124, 0.401, 6.726], [3.268, 7.054, 7.464], [9.314, 8.546, 16.317], [1.769, 3.626, 12.042], [7.858, 4.846, 10.131], [9.973, 4.476, 5.748], [3.894, 4.896, 10.627], [4.169, 7.516, 13.449], [5.882, 6.712, 7.293], [9.61, 4.625, 12.781], [7.205, 7.307, 10.956], [7.144, 9.89, 10.009], [1.796, 0.036, 7.596], [5.55, 1.588, 6.175], [4.544, 6.226, 8.051], [2.728, 4.946, 11.777], [3.195, 3.532, 8.143], [9.349, 6.891, 9.557], [8.394, 3.338, 10.425], [7.846, 0.449, 13.998], [9.014, 3.392, 11.928], [1.057, 1.199, 8.49], [6.973, 10.341, 8.502], [4.412, 6.795, 5.166], [4.245, 4.676, 7.668], [9.366, 8.758, 5.314], [4.045, 2.17, 8.251], [5.19, 4.246, 11.348], [7.913, 9.271, 5.894], [8.308, 4.665, 6.071], [7.144, 5.593, 5.267], [2.264, 9.379, 8.642], [2.465, 0.468, 10.702], [2.872, 6.86, 5.886], [5.365, 10.351, 8.144], [4.435, 6.161, 9.708], [7.734, 9.245, 7.543], [3.468, 8.561, 10.986], [6.051, 6.814, 5.681], [9.949, 0.634, 10.468], [7.751, 3.126, 6.045], [7.223, 8.902, 11.281], [0.061, 10.709, 12.954], [5.129, 8.656, 15.849], [3.548, 5.069, 15.782], [1.903, 3.441, 7.131], [9.346, 6.006, 11.974], [0.908, 4.65, 6.608], [2.641, 2.456, 12.818], [4.301, 8.706, 12.4], [0.64, 10.018, 6.625], [0.274, 8.526, 6.134], [4.538, 0.976, 7.293], [0.241, 1.859, 9.757], [1.712, 7.989, 5.496], [8.721, 9.199, 11.865], [5.665, 6.697, 17.953], [1.781, 6.551, 21.812], [9.597, 2.858, 19.544], [9.754, 3.056, 21.606], [7.353, 1.919, 16.319], [1.782, 10.052, 21.815], [4.158, 3.079, 19.499], [4.279, 6.626, 19.507], [-0.064, 2.427, 17.699], [9.877, 6.627, 19.384], [-0.173, 7.73, 17.258], [3.248, 10.05, 23.213], [5.912, 1.307, 22.111], [7.027, 3.058, 21.813], [4.5, 6.556, 21.629], [5.912, 8.305, 22.111], [0.595, 10.046, 18.01], [4.543, 1.304, 23.585], [3.156, 8.342, 19.617], [7.358, 4.807, 23.63], [9.713, 9.958, 19.465], [6.48, 2.875, 13.499], [-0.148, 4.691, 19.898], [7.025, 10.057, 21.816], [2.663, 3.05, 17.992], [3.248, 3.05, 23.213], [8.504, 3.056, 23.194], [9.797, 8.306, 23.56], [7.356, 1.308, 23.628], [9.753, 6.555, 21.606], [3.247, 6.55, 23.211], [4.499, 10.056, 21.63], [3.147, 1.254, 19.667], [2.265, 4.932, 17.432], [2.1, 8.3, 23.629], [8.52, 7.375, 15.424], [2.1, 4.801, 23.629], [4.543, 8.302, 23.586], [0.668, 1.301, 22.094], [5.439, 3.121, 17.93], [1.773, 1.218, 18.095], [0.668, 4.8, 22.091], [2.44, 8.416, 15.876], [2.099, 1.3, 23.634], [6.722, 4.819, 18.052], [8.504, 6.554, 23.193], [1.768, 8.246, 17.98], [8.752, 4.424, 16.683], [9.798, 4.802, 23.562], [5.744, 4.912, 19.903], [9.795, 1.305, 23.561], [4.543, 4.804, 23.587], [5.936, 10.113, 18.194], [4.5, 3.057, 21.63], [5.636, 1.422, 19.975], [3.528, 10.066, 13.098], [4.359, 10.075, 19.518], [5.679, 8.303, 20.016], [1.782, 3.049, 21.815], [6.994, 8.229, 18.455], [0.667, 8.302, 22.091], [8.504, 10.055, 23.193], [6.811, 1.513, 18.238], [7.027, 6.556, 21.814], [8.822, 4.793, 14.158], [8.111, 6.317, 18.398], [7.358, 8.305, 23.628], [5.912, 4.806, 22.112], [9.753, 10.055, 21.606], [2.102, 1.1, 16.045], [0.443, 1.291, 19.953], [8.429, 0.995, 19.306], [3.301, 6.798, 17.581], [1.162, 6.28, 18.488], [8.276, 9.347, 17.31], [3.228, 4.914, 19.456], [4.934, 1.359, 11.574], [7.809, 3.353, 18.9], [9.57, 0.522, 14.375], [10.018, 9.636, 15.336], [0.656, 4.273, 13.015], [8.463, 8.39, 19.774], [4.46, 6.809, 15.631], [3.182, 10.086, 17.79], [9.492, 2.85, 9.332], [5.098, 0.98, 15.033], [9.941, 2.164, 14.889], [5.939, 2.746, 11.839], [0.505, 8.313, 19.937], [10.098, 3.306, 16.202], [7.111, 2.378, 10.589], [0.861, 4.462, 16.096], [3.327, 1.042, 12.089], [6.512, 5.474, 15.894], [8.208, 5.658, 15.512], [6.697, 1.596, 14.73], [3.486, 10.202, 15.563]]}, "run_times": ["melt and quench of 2 cells with the learned potential PET-MAD, 64 runs (169 atoms): 3,075 to 6,263 s each on 4 vCPUs (AMD EPYC, Intel Xeon).", "r²SCAN relaxation, 128 runs (169 atoms): 196 to 2,552 s each on 16 vCPUs (AMD EPYC, Intel Xeon).", "HSE06 single point, 4 runs (169 atoms): 433 to 587 s each on 16 vCPUs (AMD EPYC)."]}